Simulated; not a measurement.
{"formula": "Y3SnTe2", "space_group": "C2/c", "property": "optical response and colour of a metal", "method": {"name": "r²SCAN+rVV10", "program": "dft", "known_error": "In our tests on 21 metals, its reflectance near 633 nm missed the measured one by 4 percentage points in the median, but by 19 to 28 in copper, TiN and AuAl₂, and in an earlier test by 38 in VN."}, "notes": ["The spectrum is that of independent particles, without local fields or spin–orbit coupling. The free electrons' damping isn't calculated, but taken as 0.1 eV. The transitions between bands are smeared by 0.1 eV, and their lifetimes, which would smooth peaks and dips, are left out.", "A reflectance is a flat surface's at normal incidence, and the colour is that of its mirror reflection in daylight. They and ε are means over polarisations. The film is free-standing and has that mean ε, and the sunlight is AM1.5G. The sphere is far smaller than the wavelength, and a value for a range is a mean over photon energy.", "The lowest plasmon is taken as the first energy at which ε₁ rises through zero with an ε₂ under 2, or under 5 if that zero is sharp. The strongest peak of energy loss can lie far higher. Over 8 eV ε₁ often grazes zero, so the plasmon can be many eV wide, and another zero could have counted. Its energy hasn't been tested against measurement."], "values": {"unscreened_plasma_energy_of_free_electrons_eV": 3.65, "least_unscreened_plasma_energy_over_polarisations_eV": 3.59, "polarisation_of_plasmon_and_onset": "none, as they are those of the mean ε", "lowest_plasmon_eV": 15.41, "interband_onset_eV": null, "reflectance_percent": {"450 nm": 35, "550 nm": 37, "633 nm": 36, "650 nm": 35}, "permittivity_at_633_nm": {"ε1": 7.2, "ε2": 9.7}, "interband_ε2": {"0.5 eV": 5.6, "0.75 eV": 2.2, "1 eV": 2.6, "1.25 eV": 5.3, "1.5 eV": 8.3, "2 eV": 9.6, "3 eV": 8.4, "5 eV": 7.9}, "colour_CIELAB": {"L*": 67, "a*": -2, "b*": 1, "C*": 2}, "sunlight_absorbed_by_an_opaque_piece_percent": 61, "daylight_through_a_10_nm_film_percent": 40, "width_of_hyperbolic_range_eV": 0.0, "absorption_of_a_small_sphere_in_water_um2_per_um3": {"400 to 700 nm": 15, "700 to 1350 nm": 9.2}, "mean_interband_ε2_from_800_to_2500_nm": 4.3}, "structure": {"cell": {"a": 7.577, "b": 13.089, "c": 7.563, "beta": 109.57}, "sites": [["Y", "4c", 0.25, 0.25, 0], ["Y", "8f", 0.2351, 0.0787, 0.4974], ["Sn", "4e", 0, 0.9127, 0.25], ["Te", "4e", 0, 0.2542, 0.25], ["Te", "4e", 0, 0.5823, 0.25]], "relaxed_in": "r²SCAN+rVV10", "starting_structure": "a calculated one from the Alexandria database"}, "ground_state": {"method": "r²SCAN+rVV10", "program": "dft", "energy_above_hull_meV_per_atom": 0, "magnetic_order": "none"}, "notes_on_the_results": {"notes": ["The free electrons' plasma energy is 3.65 eV (3.7 along b, 3.7 at 47° from a and 3.6 at 27° from c). The mean ε₁ first rises through zero at 1.00 eV, but with an ε₂ of 3.9 that is too damped to count as a plasmon. With such a loss a zero counts only if its width is under a fifth of its energy, and this one's width is 0.22 eV, which depends on the assumed damping. The lowest zero that is sharp, or has little loss, is the plasmon at 15.41 eV.", "Up to 8 eV, the mean ε₂ of the transitions between bands has a local peak of 10 at 2.3 eV. It is already over 1 at 0.3 eV, the lowest energy that is looked at, so no onset is given. A clear window, in which it stays under 1 just above the plasmon, is looked for only where the plasmon lies under 5 eV.", "At 633 nm, depending on the polarisation, the reflectance runs from 34 to 37%, a contrast of 4 points by the unrounded values.", "Between 0.5 and 5 eV, a small sphere of it in water absorbs with its most prominent peak at 0.93 eV, where its cross-section for each volume is 26 μm² per μm³ and ε is −3.3 + 3.5i for the polarisation that absorbs most. By 5 eV that cross-section has risen further, to 50. The sphere's plasmon needs ε₁ near −3.5 and a small ε₂.", "From 5.82 eV to 6.01 eV, ε₁ is negative for one polarisation and positive for another. But to count as hyperbolic it has to be larger in size than ε₂ in both, and no such range is 0.05 eV wide. Within that stretch it comes nearest at 5.90 eV, where ε is −0.34 + 7.9i at 32° from c and 0.37 + 8.0i at 13° from a."]}, "run_times": {"this_property": ["r²SCAN+rVV10 single point with independent-particle optics (12 atoms, 192 k-points, 96-point k-mesh for the optics, 207 bands, k·p interpolation between the k-points): 72 s on 16 vCPUs (AMD EPYC)."]}}